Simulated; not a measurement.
{"fragment": "(CH3)3CNH2", "formula": "C4H11N", "covered_by": "NH*, 8 in the cell, or 7.8 a nm²", "face": "Ir(111)", "about": "Part of a network of reactions for the thermal atomic layer deposition of Ir on itself. The slab was cut from the crystal at rev-vdW-DF2's lattice (a = 3.859 Å), and is 11.1 Å thick, with its lowest 67% of atoms held. In rev-vdW-DF2's tests of this slab with Cl, CO and an adatom, a finer k-mesh than the energies' moved an energy of adsorption by up to 0.02 eV (1.0%), a wider cell (where the site was the same) by 0.05 eV (2.3%), and more held layers by 0.06 eV (2.9%), where the percentages are of those energies' mean size.", "method": "Plane-wave PAW DFT in our DFT code. rev-vdW-DF2 made the structures and vibrations, from starts that learned potentials proposed, and r²SCAN+rVV10, optB88-vdW and RPBE are single points on those structures. optB88-vdW is close kin to rev-vdW-DF2, so their agreement shows little. RPBE has no dispersion, so it binds large fragments too weakly, to the slab and to each other. A star marks what is adsorbed. Energies are electronic, with no zero-point energy unless they say so. PET-MAD ran with D3 dispersion. The slab is Ir96, with its lowest 64 atoms held, in a cell of 1.03 nm² by 30 Å, with a dipole correction. Its k-mesh is 2×2 shifted for structures and 3×3 shifted for energies, which are extrapolated from a Gaussian smearing of 0.2 eV. Each energy had a search for lower electronic states. rev-vdW-DF2's also tested for a magnet, and the other methods have spin only where it found one. In a bond or a structure the slab's atoms are marked (s) and the layer's (l), and z is from the slab's highest atom under the layer alone. Atoms count as bonded within 1.22 times the sum of their covalent radii plus 0.1 Å, and hollows of different stacking aren't told apart. Wavenumbers are with the slab held still, so by the reduced mass the stretch of a bond to one of its atoms is too low, by up to about half where that atom is much the lighter. The layer is held still too, so the stretch of a heavy atom's bond to one of its light atoms can be several times too low. The layer's copies are spectators, and whatever the equation names is added to them. Every structure has that same count, which stay whole on the slab but are arranged anew, and its energy is taken against the layer alone, as its own search arranged it, which needn't be the lowest way. What is added can squeeze the spectators into the rest of a small cell, which can cost more than on a wide face at this coverage. Only a metal atom that is added, bare or in a complex, may bond to spectators, and not if one of its ligands is their like. Any other bond to one counts as another species, and so as another step. Whether such a layer would form, or last at a process's temperature, isn't tested here.", "the_layer_alone_in_rev-vdW-DF2": {"copies_by_their_bonds": {"N to 3 Ir": 8}}, "known_errors": ["Against 9 binding energies of H, O and small molecules on Ru, Rh and Ir, derived from measurements, the mean absolute error was 0.33 eV (29% of the mean size) in rev-vdW-DF2, 0.49 (43%) in r²SCAN+rVV10, 0.33 (29%) in optB88-vdW and 0.29 (25%) in RPBE. In rev-vdW-DF2, all of them were too strong. RPBE's error is mostly that of NH₃ and two alkanes, which it binds too weakly or not at all. In rev-vdW-DF2, 7 differences between them of over 0.2 eV (0.61 on average) were 25% off, and 100% had the right sign. So rev-vdW-DF2 missed our pass mark (0.2 eV and 25%, with differences under 50% off and 85% right in sign). Trends between faces are barely tested. No measured case had a halogen, a precursor or a large ligand, or was on Mo or a compound.", "That check is of clean faces. Among spectators only two values were checked, water's binding among O on Ru and CO's barrier to burning among O on Rh (with 0.44 of a layer, against the measured 0.5), and the mean absolute error was 0.18 eV (20% of the mean size) in rev-vdW-DF2, 0.33 (37%) in r²SCAN+rVV10, 0.18 (21%) in optB88-vdW and 0.27 (30%) in RPBE. These are too few for a pass.", "A lower arrangement may exist. A fragment that is no step's reactant has seldom had such a start.", "Of 161 random states and tops on covered faces, a search twice as long from another seed found one lower by over 0.1 eV for 29 (18%), by 1.12 eV at most, and only a higher one for 25. It found one for 1 of the 2 that had none.", "In 14 random cases with no spin in the narrower cells, VASP's r²SCAN+rVV10 gave the saddles' heights over their two ends within 0.008 eV of this program's on average (1.0% of their mean size), and 0.04 eV at worst."], "search": "The learned potential PET-MAD relaxed 72 starts, and then 48 changes to the lowest. Some were set aside, as two spectators came within bonding distance (1 start). Another learned potential relaxed the lowest again. DFT relaxed 5 of the proposed structures.", "reaction": "(CH3)3CNH2(g) → (CH3)3CNH2*", "its_energy_eV": {"covered": {"rev-vdW-DF2": -0.63, "r²SCAN+rVV10": -0.72, "optB88-vdW": -0.75, "RPBE": 0.06, "range": "0.81 eV, 150% of their mean size (0.12 eV without RPBE)", "signs": "differ, but only by RPBE's"}, "clean": {"rev-vdW-DF2": -1.57, "r²SCAN+rVV10": -1.83, "optB88-vdW": -1.62, "RPBE": -0.43}}, "rise_from_the_clean_face_eV": {"rev-vdW-DF2": 0.94, "r²SCAN+rVV10": 1.11, "optB88-vdW": 0.87, "RPBE": 0.48, "range": "0.63 eV, 74% of their mean size (0.24 eV without RPBE)", "signs": "agree"}, "in_rev-vdW-DF2": {"bonded": "it lies clear of the slab", "bonded_on_the_clean_face": "N to 1 Ir", "bonds_to_the_slab_Å": "none, and the nearest contact is 3.08 Å", "own_bonds_Å": {"C1–C5": 1.53, "C5–C6": 1.53, "C5–C10": 1.54, "C5–N14": 1.49}, "bader_charge_e": 0.0, "bader_charges_e": {"C1": 0.0, "C5": 0.35, "C6": 0.01, "C10": 0.02, "N14": -0.96}, "work_function_eV": {"the_layer_alone": 2.9, "with_it": 2.52}, "wavenumbers_cm-1": "29 55 59 78 81 117 237 287 291 308 342 364 419 451 454 733 871 899 910 923 934 981 1028 1093 1196 1226 1303 1347 1354 1379 1424 1428 1432 1446 1455 1461 1589 2910 2914 2928 2973 2975 2989 2993 2993 2997 3343 3421", "to_the_nearest_spectators_Å": ["N14–H(l) 1.95", "H2–H(l) 2.58", "H8–H(l) 2.72"], "structure_Å": "C1 0.00 0.00 3.83; H2 -0.90 -0.59 4.06; H3 0.11 0.06 2.74; H4 0.87 -0.55 4.24; C5 -0.10 1.39 4.46; C6 -1.26 2.18 3.84; H7 -1.31 3.20 4.25; H8 -2.22 1.68 4.06; H9 -1.15 2.24 2.74; C10 -0.30 1.28 5.98; H11 -1.23 0.74 6.22; H12 -0.36 2.28 6.45; H13 0.54 0.73 6.44; N14 1.15 2.12 4.13; H15 1.12 3.06 4.56; H16 1.95 1.64 4.55; H(l) 1.36 2.29 2.20; H(l) -2.61 -0.15 2.19; H(l) -4.09 2.30 2.19"}, "notes": ["(CH3)3CNH2* is bound differently on the clean face (N to 1 Ir), so the two faces' values are of unlike states."], "run_times": ["a search for a fragment's layers with the learned potential PET-MAD (136 atoms): 1,955 s on 16 vCPUs (AMD EPYC).", "anneals by molecular dynamics, and relaxations with a learned potential, and not DFT (112 atoms): 103 s on one shared H100.", "relaxations with a learned potential, and not DFT, 2 runs (112 to 128 atoms): 1 to 2 s each on one shared H100.", "rev-vdW-DF2 relaxation of a slab in our DFT code, 9 runs (112 to 128 atoms): 80 to 2,885 s each on 16 vCPUs (AMD EPYC, Intel Xeon).", "rev-vdW-DF2 single point on a slab in our DFT code, with a search for lower electronic states, 4 runs (112 to 128 atoms): 55 to 629 s each on 16 vCPUs (AMD EPYC, Intel Xeon).", "a search for a fragment's poses with the learned potential PET-MAD (112 atoms): 817 s on 16 vCPUs (AMD EPYC).", "a search for a fragment's poses among spectators with the learned potential PET-MAD (128 atoms): 811 s on 16 vCPUs (Intel Xeon).", "r²SCAN+rVV10 single point on a slab in our DFT code, with a search for lower electronic states, 2 runs (112 to 128 atoms): 339 to 774 s each on 16 vCPUs (Intel Xeon).", "optB88-vdW single point on a slab in our DFT code, with a search for lower electronic states, 2 runs (112 to 128 atoms): 158 to 177 s each on 16 vCPUs (AMD EPYC).", "RPBE single point on a slab in our DFT code, with a search for lower electronic states, 2 runs (112 to 128 atoms): 57 to 147 s each on 16 vCPUs (AMD EPYC, Intel Xeon).", "rev-vdW-DF2 force constants of an adsorbate by finite differences in our DFT code, 3 runs (128 atoms): 776 to 1,163 s each on 16 vCPUs (AMD EPYC, Intel Xeon)."]}